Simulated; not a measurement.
{"step": "CH3CHCH2N(CH3)CH3* → CH3CHCHN(CH3)CH3* + H*", "face": "NiSi(111)", "about": "Part of a network of reactions for the thermal atomic layer deposition of NiSi on itself. The slab was cut from the crystal at rev-vdW-DF2's lattice (a = 5.156, b = 3.364, c = 5.600 Å), and is 8.2 Å thick, with its lowest 57% of atoms held and Ni and Si outermost. In rev-vdW-DF2 it had the lowest surface energy, by only 1 to 3%, of 39 endings of 9 low-index faces that aren't polar, each in its smallest cell, at chemical potentials midway between those of the film's equilibria with its two neighbouring solids. In rev-vdW-DF2's tests of this slab with Cl, CO and an adatom, a finer k-mesh than the energies' moved an energy of adsorption by up to 0.01 eV (0.8%), a wider cell (where the site was the same) by 0.009 eV (0.7%), and more held layers by 0.03 eV (2.3%), where the percentages are of those energies' mean size.", "method": "Plane-wave PAW DFT in our DFT code. rev-vdW-DF2 made the structures and vibrations, from starts that learned potentials proposed, and r²SCAN+rVV10, optB88-vdW and RPBE are single points on those structures. optB88-vdW is close kin to rev-vdW-DF2, so their agreement shows little, and RPBE has no dispersion, so it binds large fragments too weakly. A star marks what is adsorbed. Each fragment is alone in its cell on a clean face, where a film that grows is crowded and rough. Energies are electronic, with no zero-point energy unless they say so. The slab is Ni42Si48, with its lowest 51 atoms held, in a cell of 1.16 nm² by 27.5 Å, with a dipole correction. Its k-mesh is 2×2 shifted for structures and 3×3 shifted for energies, which are extrapolated from a Gaussian smearing of 0.2 eV. Each energy had a search for lower electronic states. rev-vdW-DF2's also tested for a magnet, and the other methods have spin only where it found one. Wavenumbers are with the slab held still, so by the reduced mass the stretch of a bond to one of its atoms is too low, by up to about half where that atom is much the lighter. Reactants and products are each at their lowest found, and apart, from runs that aren't among those timed here. Atoms count as bonded within 1.22 times the sum of their covalent radii plus 0.1 Å, and hollows of different stacking aren't told apart.", "search": "The learned potential PET-MAD began 18 scans and 40 guesses with the bonds half made, and refined the lowest, which it also tried at 24 other places. Another learned potential climbed from 32 copies of the lowest tops. DFT tried 4 of the lowest paths, and a lower one may exist. Moves between sites and conformers are taken to be faster than the step. One calculator jumped between all these structures, which is the likely cause of any warning on its trajectory's energy.", "known_errors": ["Against 15 barriers of small molecules on Ru, Rh, Ir and NiAl, derived from measurements (three are those of functionals that match molecular beams, one of them RPBE), the mean absolute error was 0.41 eV (46% of the mean size) in rev-vdW-DF2, 0.50 (55%) in r²SCAN+rVV10, 0.35 (39%) in optB88-vdW and 0.16 (18%) in RPBE. On average rev-vdW-DF2 put the 7 from the gas 0.56 eV (77%) too low, the 5 splittings on the surface 0.29 eV (31%) too low and the 3 recombinations 0.28 eV (22%) too high. In rev-vdW-DF2, 29 differences between them of over 0.2 eV (0.87 on average) were 58% off, and 86% had the right sign. So rev-vdW-DF2 missed our pass mark (0.2 eV and 25%, with differences under 50% off and 85% right in sign). RPBE met it. Trends between faces are barely tested. No measured case had a halogen, a precursor or a large ligand, or was on Mo or a silicide.", "A random 162 steps were searched again on PET-MAD alone, about three times as hard and from another seed. In rev-vdW-DF2 its top was over 0.1 eV lower (about 14% of a typical barrier) in 24, and that much higher in 11. Only 10 of the lower ones were converged saddles that lead to the products, and those were at most 0.5 eV lower.", "As a test of the program alone, VASP made r²SCAN+rVV10 single points on the same structures for 1099 steps of smaller fragments without spin. Its barriers differed from our DFT code's by a mean 0.004 eV (0.6% of their mean size), and by at most 0.03."], "outcome": "The top is a saddle that was converged on DFT's forces, with a negative curvature along its mode. DFT relaxations from its two sides gave the structures before and after it. Those could stop at 0.05 eV/Å, so either may be a shelf and no true minimum.", "top_above_the_reactants_eV": {"rev-vdW-DF2": 1.26, "r²SCAN+rVV10": 1.33, "optB88-vdW": 1.26, "RPBE": 1.03, "range": "0.30 eV, 25% of their mean size (0.07 eV without RPBE)"}, "reaction_energy_eV": {"rev-vdW-DF2": -0.13, "r²SCAN+rVV10": -0.27, "optB88-vdW": -0.1, "RPBE": 0.07, "range": "0.34 eV, 239% of their mean size (0.17 eV without RPBE)", "signs": "differ, but only by RPBE's"}, "rates": {"about": "By transition-state theory, at kT/h over the highest in free energy of the top and the two sides, with no tunnelling, diffusion or count of equivalent paths. Where two fragments meet, a constant is per site, and is to be multiplied by both coverages. The adsorbate's atoms vibrate harmonically on a rigid slab, with imaginary modes and those under 50 cm⁻¹ raised to that, which understates the entropy of what is loosely bound.", "°C": [200, 300, 400], "forward": {"rev-vdW-DF2_zero_point_change_to_the_top_eV": -0.17, "rev-vdW-DF2_prefactor_over_the_top_at_300_°C_per_s": "1.5e+14", "log10_rate_constant_per_s": {"rev-vdW-DF2": [2.4, 4.5, 6.1], "r²SCAN+rVV10": [1.7, 4.0, 5.6], "optB88-vdW": [2.5, 4.6, 6.1], "RPBE": [4.9, 6.6, 7.9], "range": [3.2, 2.6, 2.3], "range_without_RPBE": [0.8, 0.6, 0.5]}}, "backward": {"rev-vdW-DF2_zero_point_change_to_the_top_eV": -0.05, "rev-vdW-DF2_prefactor_over_the_top_at_300_°C_per_s": "6.7e+14", "log10_rate_constant_per_s": {"rev-vdW-DF2": [0.4, 3.0, 4.8], "r²SCAN+rVV10": [-1.8, 1.2, 3.3], "optB88-vdW": [0.8, 3.3, 5.1], "RPBE": [5.1, 6.9, 8.1], "range": [6.9, 5.7, 4.8], "range_without_RPBE": [2.6, 2.1, 1.8]}}}, "in_rev-vdW-DF2": {"apart": {"CH3CHCH2N(CH3)CH3*": "C to 1 Si; N to 1 Ni", "CH3CHCHN(CH3)CH3*": "C to 1 Si (×2); N to 1 Si", "H*": "H to 1 Si"}, "along_the_path": {"before": {"eV_against_the_top_on_the_structures_mesh": -0.6, "parting_C7–H8_Å": 1.13, "bonded": "C to 1 Si"}, "top": {"eV_against_the_top_on_the_structures_mesh": 0.0, "parting_C7–H8_Å": 1.83, "bonded": "C to 1 Si; H to 1 Si"}, "after": {"eV_against_the_top_on_the_structures_mesh": -0.02, "parting_C7–H8_Å": 2.25, "bonded": "C to 1 Si; H to 1 Si"}}, "at_the_top": {"bonds_to_the_slab_Å": {"C5–Si(s)": [2.01], "H8–Si(s)": [1.55]}, "own_bonds_Å": {"C1–C5": 1.54, "C5–C7": 1.46, "C7–N10": 1.33, "N10–C11": 1.46, "N10–C15": 1.46}, "bader_charge_e": -0.6, "bader_charges_e": {"C1": 0.02, "C5": -0.47, "C7": 0.53, "N10": -1.11, "C11": 0.33, "C15": 0.31}, "work_function_eV": {"clean": 4.92, "with_it": 3.35}, "largest_move_of_a_slab_atom_Å": 0.11, "wavenumbers_cm-1": "85i 44 57 69 95 133 142 162 211 228 255 316 376 429 462 543 599 644 818 852 924 954 1006 1038 1062 1081 1103 1118 1159 1214 1285 1347 1356 1393 1398 1425 1426 1428 1432 1440 1449 1546 1754 2913 2916 2922 2962 2985 2986 2996 3004 3048 3056 3057", "structure_Å": "C1 0.00 0.00 2.76; H2 1.01 0.17 2.36; H3 0.01 0.23 3.84; H4 -0.23 -1.07 2.63; C5 -1.02 0.89 2.02; H6 -0.72 1.95 2.11; C7 -2.37 0.69 2.56; H8 -3.41 0.25 1.12; H9 -2.66 -0.33 2.82; N10 -3.12 1.65 3.07; C11 -4.48 1.34 3.51; H12 -4.60 0.25 3.62; H13 -4.68 1.83 4.48; H14 -5.21 1.70 2.77; C15 -2.77 3.07 2.97; H16 -3.57 3.66 3.44; H17 -1.82 3.26 3.49; H18 -2.67 3.39 1.92; Si(s) -0.82 0.63 0.04; Si(s) -4.04 -0.29 -0.19"}}, "run_times": ["a search for a fragment's poses with the learned potential PET-MAD (108 atoms): 604 s on 16 vCPUs (AMD EPYC).", "a search for a step's saddles with the learned potential PET-MAD (108 atoms): 1,315 s on 16 vCPUs (AMD EPYC).", "rev-vdW-DF2 search for a saddle and its ends in our DFT code, with the learned potential PET-MAD choosing the steps, 2 runs (108 atoms): 875 to 920 s each on 16 vCPUs (AMD EPYC, Intel Xeon).", "rev-vdW-DF2 relaxation of a slab in our DFT code (90 atoms): 40 s on 16 vCPUs (AMD EPYC).", "rev-vdW-DF2 single point on a slab in our DFT code, with a search for lower electronic states, 3 runs (90 to 108 atoms): 25 to 660 s each on 16 vCPUs (AMD EPYC, Intel Xeon).", "r²SCAN+rVV10 single point on a slab in our DFT code, with a search for lower electronic states, 2 runs (90 to 108 atoms): 171 to 239 s each on 16 vCPUs (AMD EPYC, Intel Xeon).", "optB88-vdW single point on a slab in our DFT code, with a search for lower electronic states, 2 runs (90 to 108 atoms): 38 to 51 s each on 16 vCPUs (AMD EPYC).", "RPBE single point on a slab in our DFT code, with a search for lower electronic states, 2 runs (90 to 108 atoms): 40 to 69 s each on 16 vCPUs (AMD EPYC, Intel Xeon).", "searches for saddles and their ends with a learned potential, and not DFT (108 atoms): 56 s on one shared H100.", "rev-vdW-DF2 force constants of an adsorbate by finite differences in our DFT code, 3 runs (108 atoms): 578 to 1,452 s each on 16 vCPUs (AMD EPYC, Intel Xeon)."]}